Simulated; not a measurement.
{"formula": "BeSe", "space_group": "P4_2/mnm", "property": "surface energy and band edges", "of": {"face": "(0 0 1)", "termination": "BeSe, with BeSe at 1.83 Å beneath it as cut"}, "method": {"name": "r²SCAN on a slab, with HSE06 for the band edges that are marked so", "program": "dft", "known_error": "In our tests on ten faces, ionisation energies were on average 0.4 eV off in HSE06 and 0.8 in r²SCAN, and up to 1.1 and 1.7 too low (MgO), and seven faces' affinities 0.3 and 0.4 eV off on average, and up to 0.9 and 1.2; the surface energy is untested."}, "notes": ["The cut breaks 10.2 Be–Se (2.21 Å) bonds per nm², for the two new faces together.", "The slab is bare and stoichiometric. A learned potential (PET-OMat) chose its cut and starting positions, from which r²SCAN relaxed it, with its middle held. A reconstruction may have been missed.", "The remaining notes are on the crystal's structure and ground state.", "The gap in r²SCAN is typically 20 to 30% too narrow, by our tests."], "structure": {"cell": {"a": 6.267, "c": 3.666}, "sites": [["Be", "4f", 0.1691, 0.1691, 0], ["Se", "4g", 0.191, 0.809, 0]], "relaxed_in": "r²SCAN", "starting_structure": "a calculated one from the Alexandria database", "slab": {"atoms": 40, "thickness_A": 18.3, "surface_cell": {"a": 6.27, "b": 6.27, "gamma": 90.0}}}, "values": {"surface_energy_J_per_m2": 0.49, "ionisation_energy_eV": 6.02, "electron_affinity_eV": 2.69, "ionisation_energy_hse06_eV": 6.31, "electron_affinity_hse06_eV": 2.57, "gap_at_face_eV": 3.33, "tensile_surface_stress_averaged_over_directions_N_per_m": 0.1, "outer_atoms_move_out_from_slab_middle_A": {"Be": -0.39, "Se": 0.1}}, "ground_state": {"method": "r²SCAN", "program": "dft", "energy_above_hull_meV_per_atom": 62, "magnetic_order": "none"}, "notes_on_the_results": {"notes": ["The remaining notes are on the crystal's structure and ground state.", "The crystal lies 62 meV per atom above another structure of this formula, one from the Materials Project in space group F-43m."]}, "run_times": {"this_property": ["The learned potential PET-OMat, first guess at the structure, which DFT may not use (8 atoms): 7 s on 4 vCPUs (AMD EPYC).", "The learned potential PET-OMat, screening and relaxations of candidate slabs, 3 runs (at most 128 atoms): from 26 s (1 face) to 3.7 min (13 faces) on 16 vCPUs, summing to 4.7 min.", "r²SCAN relaxation in a fixed cell, 5 runs (cell with vacuum): from 4 s (16 atoms, 15 k-points, 4 steps) to 30 s (40 atoms, 10 k-points, 4 steps) on 16 vCPUs, summing to 71 s.", "r²SCAN relaxation in a fixed cell (24 atoms, 9 k-points, cell with vacuum, 4 steps): 30 s on 4 vCPUs (Intel Xeon).", "r²SCAN single point, 11 runs: from 8 s (8 atoms, 96 k-points) to 55 s (40 atoms, 16 k-points, cell with vacuum) on 4 vCPUs (Intel Xeon), summing to 4.2 min.", "r²SCAN single point (40 atoms, 18 k-points, cell with vacuum): 21 s on 16 vCPUs (Intel Xeon).", "r²SCAN single point with band energies, 3 runs (cell with vacuum): from 19 s (24 atoms, 24 k-points, bands at 26 k-points) to 47 s (40 atoms, 18 k-points, bands at 26 k-points) on 16 vCPUs (Intel Xeon), summing to 1.8 min.", "r²SCAN single point with band energies, 2 runs (8 atoms, bands at 1 k-point): 6 s (45 k-points) and 6 s (54 k-points) on 4 vCPUs (Intel Xeon).", "HSE06 single point with band energies (8 atoms, 45 k-points, bands at 5 k-points): 13 s on 16 vCPUs (AMD EPYC).", "HSE06 single point, 3 runs (cell with vacuum): from 16 s (24 atoms, 4 k-points) to 20 s (16 atoms, 8 k-points) on 16 vCPUs, summing to 55 s.", "Together these used 2.8 vCPU-hours.", "These runs were for 3 cuts of its faces together."]}}